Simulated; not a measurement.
{"formula": "Na2CaHfH8", "space_group": "I-4", "property": "electric field gradients and quadrupole couplings", "method": {"name": "r²SCAN", "program": "dft", "known_error": "In our tests on 74 crystals, 83 quadrupole couplings of various elements lay typically 10% from the measured ones, and within 25% four times in five, though small ones can be far off."}, "notes": ["The gradients are for atoms at rest. Vzz is the tensor's principal value of largest size. A coupling is the size of eQVzz/h, for the isotope's tabulated quadrupole moment Q (Stone, IAEA, INDC(NDS)-0833, 2021). A site's number counts its element's sites in the structure's order.", "Spin–orbit coupling is left out, which can move the gradients at and beside Hf. In our tests it moved some heavy elements' by next to nothing, and Bi's in Bi₂Se₃ by over half.", "Our tests had no ²H.", "The remaining notes are on the crystal's structure and ground state.", "The gap in r²SCAN is typically 20 to 30% too narrow, by our tests."], "values": {"sites": {"Na1": {"Vzz_1e21_V_per_m2": 0.94, "asymmetry": 0.0, "Vzz_axis": "along c", "isotope": "23Na", "quadrupole_coupling_size_MHz": 2.37, "highest_NQR_line_MHz": 1.19}, "Na2": {"Vzz_1e21_V_per_m2": 1.89, "asymmetry": 0.0, "Vzz_axis": "along c", "isotope": "23Na", "quadrupole_coupling_size_MHz": 4.76, "highest_NQR_line_MHz": 2.38}, "Ca": {"Vzz_1e21_V_per_m2": -0.42, "asymmetry": 0.0, "isotope": "43Ca", "quadrupole_coupling_size_MHz": 0.418, "highest_NQR_line_MHz": 0.09}, "Hf": {"Vzz_1e21_V_per_m2": -19.0, "asymmetry": 0.0, "isotope": "177Hf", "quadrupole_coupling_size_MHz": 1552, "highest_NQR_line_MHz": 333}, "H1": {"Vzz_1e21_V_per_m2": 0.57, "asymmetry": 0.71, "isotope": "2H", "quadrupole_coupling_size_MHz": 0.039, "highest_NQR_line_MHz": 0.037}, "H2": {"Vzz_1e21_V_per_m2": 0.6, "asymmetry": 0.45, "isotope": "2H", "quadrupole_coupling_size_MHz": 0.041, "highest_NQR_line_MHz": 0.036}}}, "structure": {"cell": {"a": 5.398, "c": 9.723}, "sites": [["Na", "2a", 0, 0, 0], ["Na", "2c", 0, 0.5, 0.25], ["Ca", "2b", 0, 0, 0.5], ["Hf", "2d", 0, 0.5, 0.75], ["H", "8g", 0.1415, 0.3398, 0.9127], ["H", "8g", 0.1906, 0.2145, 0.6807]], "relaxed_in": "r²SCAN", "starting_structure": "a calculated one, made by putting other elements into a structure from the Materials Project or the Crystallography Open Database and relaxing it with the learned potential PET-OMat"}, "ground_state": {"method": "r²SCAN", "program": "dft", "energy_above_hull_meV_per_atom": 69, "magnetic_order": "none"}, "run_times": {"this_property": ["r²SCAN single point with electric field gradients (12 atoms, 245 k-points): 20 s on 4 vCPUs (Intel Xeon)."]}}